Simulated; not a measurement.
{"formula": "Ba2Zn3SnGe4", "space_group": "P-4m2", "property": "plasma frequency and Fermi velocity", "method": {"name": "r²SCAN", "program": "The DFT code and BoltzTraP2 26.3.1", "known_error": "In our tests on 28 metals, its plasma frequencies missed the measured ones by 13% in the median and were mostly too high, most of all in the magnets Fe and FeSn, at 1.7 and 2.6 times the measured."}, "notes": ["BoltzTraP2 interpolated the bands from 1470 irreducible k-points. The sums over the Fermi surface are at 300 K, without spin–orbit coupling. The plasma frequency is Drude's, unscreened. All electrons are taken to have one mean free path λ, which isn't calculated. Correlations that make electrons heavier are left out."], "structure": {"cell": {"a": 4.697, "c": 10.533}, "sites": [["Ba", "2g", 0, 0.5, 0.2609], ["Zn", "1a", 0, 0, 0], ["Zn", "2g", 0, 0.5, 0.6173], ["Sn", "1b", 0.5, 0.5, 0], ["Ge", "1c", 0.5, 0.5, 0.5], ["Ge", "1d", 0, 0, 0.5], ["Ge", "2g", 0, 0.5, 0.863]], "relaxed_in": "r²SCAN", "starting_structure": "a calculated one from the Alexandria database"}, "values": {"plasma_frequency_eV": 4.97, "rms_fermi_velocity_1e5_m_per_s": 10.4, "resistivity_times_mean_free_path_1e-16_ohm_m2": 22.6, "lowest_plasma_frequency_eV": 0.76, "highest_plasma_frequency_eV": 6.06, "resistivity_times_mean_free_path_along_best_axis_1e-16_ohm_m2": 15.3, "resistivity_times_mean_free_path_along_worst_axis_1e-16_ohm_m2": 525}, "ground_state": {"method": "r²SCAN", "program": "dft", "energy_above_hull_meV_per_atom": 61, "magnetic_order": "none"}, "notes_on_the_results": {"notes": ["The plasma frequency is 6.06 eV in the ab plane and 0.76 along c, with a root mean square of 4.97. On their own k-mesh, these sums have 0.20 states per eV and atom at the Fermi level.", "The resistivity times λ is 15.3 × 10⁻¹⁶ Ω m² in the ab plane and 525 along c, with a harmonic mean of 22.6."]}, "run_times": {"this_property": ["r²SCAN single point with band energies (10 atoms, 196 k-points, bands at 40 k-points): 27 s on 4 vCPUs (AMD EPYC).", "r²SCAN single point with band energies, 8 runs (10 atoms, 196 k-points): from 14 s (bands at 228 k-points) to 71 s (bands at 1,470 k-points) on 16 vCPUs (AMD EPYC), summing to 4.4 min.", "BoltzTraP2, band interpolation and Boltzmann transport, 5 runs (10 atoms, 5 bands): from 5 s (40 irreducible k-points) to 15 s (1,470 irreducible k-points) on 4 vCPUs (AMD EPYC), summing to 39 s.", "Together these used 75 vCPU-minutes."]}}